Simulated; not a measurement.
{"formula": "Cu5O2(AsO4)2", "space_group": "P-1", "property": "phonon spectrum", "method": {"name": "harmonic phonons by finite displacements in r²SCAN", "program": "The DFT code for the forces and phonopy 4.13 for the interpolation, with our own scripts for the force constants and sums", "known_error": "In our tests of r²SCAN on magnetic insulators, mostly with a U, the highest optical frequency at Γ, without any longitudinal shift, was typically 1% from the measured one and at worst 35% (17 crystals), and the entropy, which lacks the spins' part, up to 22% too low (4)."}, "notes": ["The force constants are from frozen waves at 8 distinct wavevectors, on a superlattice that is at least 10 Å across.", "The LO–TO splitting is from Born charges and ε∞ found by perturbation theory with PBEsol+U, on the crystal as relaxed in PBEsol+U, with a U of 7 eV on Cu, so the longitudinal modes and the highest frequency are less sure than the rest.", "The optical frequencies at Γ are without the shift of the longitudinal modes.", "The sums over the modes are given whether or not the crystal survives to each temperature, and leave out anharmonicity, thermal expansion and the spins' part.", "An instability between the calculated wavevectors could be missed, as could a weak one to a uniform strain.", "The Debye temperature is that of a Debye spectrum with the same mean frequency, and can lie far from the usual one, which rests on the sound waves.", "The dispersion's lines are in the reciprocal axes of the conventional cell, and run from Γ up to the wave that doubles the primitive cell. A point with * is interpolated, which is least sure for the lowest branches, and can make a real mode imaginary. At ζ = 0 the longitudinal modes have their shift for that direction.", "Wavevectors q are in the reciprocal axes of the conventional cell.", "The remaining notes are on the crystal's structure and ground state.", "r²SCAN can choose the wrong magnetic order, or give one to a crystal that really has none."], "caution": "The crystal's structure or ground state is in some doubt; see the notes after the results.", "values": {"has_imaginary_modes": false, "highest_frequency_cm-1": 869, "optical_frequencies_at_gamma_cm-1": [68, 81, 84, 101, 121, 126, 137, 140, 143, 160, 169, 188, 196, 207, 214, 224, 233, 244, 248, 262, 276, 286, 290, 308, 344, 366, 381, 401, 407, 417, 424, 428, 455, 459, 474, 483, 534, 535, 611, 622, 739, 768, 781, 790, 800, 802, 822, 824], "highest_longitudinal_frequency_at_gamma_cm-1": 869, "frequencies_at_zone_boundary_cm-1": {"q = (0, 1/2, 0)": [34, 68, 80, 80, 84, 87, 103, 108, 113, 133, 145, 149, 161, 178, 187, 194, 196, 213, 219, 236, 240, 248, 251, 274, 284, 301, 315, 346, 360, 391, 400, 402, 420, 426, 439, 446, 460, 473, 495, 543, 549, 611, 623, 737, 772, 782, 795, 802, 813, 822, 853], "q = (0, 1/2, 1/2)": [41, 51, 73, 79, 97, 104, 107, 116, 124, 134, 142, 162, 169, 182, 188, 191, 206, 213, 219, 230, 236, 248, 250, 272, 292, 303, 308, 356, 360, 381, 393, 415, 416, 418, 422, 459, 465, 480, 485, 537, 543, 596, 651, 734, 780, 792, 795, 803, 805, 825, 834], "q = (0, 0, 1/2)": [48, 68, 70, 77, 81, 89, 97, 121, 129, 138, 139, 160, 165, 166, 190, 197, 213, 215, 218, 220, 242, 247, 272, 279, 282, 288, 313, 361, 365, 380, 382, 417, 418, 424, 442, 456, 470, 471, 478, 532, 540, 591, 663, 760, 767, 780, 800, 803, 812, 823, 824], "q = (1/2, 1/2, 1/2)": [53, 61, 83, 86, 93, 105, 110, 117, 127, 129, 156, 158, 162, 166, 177, 178, 194, 214, 221, 231, 236, 260, 266, 284, 287, 299, 299, 343, 359, 381, 390, 410, 419, 421, 435, 443, 455, 478, 503, 540, 548, 591, 645, 735, 777, 784, 789, 806, 809, 829, 840], "q = (1/2, 1/2, 0)": [61, 63, 69, 79, 94, 101, 111, 121, 134, 136, 144, 147, 155, 171, 183, 188, 202, 209, 215, 222, 228, 235, 263, 273, 295, 298, 319, 336, 358, 365, 397, 416, 418, 428, 430, 458, 466, 482, 486, 547, 549, 613, 620, 737, 770, 782, 796, 806, 809, 827, 845], "q = (1/2, 0, 1/2)": [63, 84, 86, 89, 100, 106, 107, 115, 126, 137, 137, 142, 143, 162, 180, 194, 204, 215, 216, 232, 235, 249, 269, 270, 280, 307, 327, 336, 346, 383, 390, 408, 416, 418, 440, 451, 473, 489, 508, 531, 532, 590, 652, 743, 768, 785, 788, 806, 808, 835, 842], "q = (1/2, 0, 0)": [73, 78, 82, 88, 95, 111, 114, 121, 128, 129, 144, 147, 154, 164, 172, 178, 187, 207, 213, 231, 239, 242, 243, 276, 295, 308, 323, 337, 358, 369, 376, 404, 424, 437, 455, 464, 464, 486, 507, 528, 536, 617, 618, 739, 768, 782, 786, 804, 808, 826, 865]}, "dispersion_cm-1": {"(ζ, 0, 0)": {"ζ = 0": [0, 0, 0, 69, 81, 84, 106, 125, 126, 137, 143, 145, 160, 170, 188, 196, 207, 214, 224, 233, 244, 248, 269, 276, 290, 291, 310, 347, 366, 381, 402, 407, 417, 424, 448, 458, 459, 474, 502, 534, 535, 621, 622, 741, 768, 781, 790, 801, 813, 822, 865], "ζ = 1/4*": [45, 55, 73, 82, 88, 90, 105, 116, 130, 132, 138, 147, 163, 174, 181, 184, 191, 214, 222, 229, 241, 245, 251, 282, 291, 306, 312, 341, 364, 376, 384, 407, 418, 434, 452, 461, 463, 479, 505, 531, 536, 620, 620, 740, 768, 782, 788, 802, 811, 824, 865], "ζ = 1/2": [73, 78, 82, 88, 95, 111, 114, 121, 128, 129, 144, 147, 154, 164, 172, 178, 187, 207, 213, 231, 239, 242, 243, 276, 295, 308, 323, 337, 358, 369, 376, 404, 424, 437, 455, 464, 464, 486, 507, 528, 536, 617, 618, 739, 768, 782, 786, 804, 808, 826, 865]}, "(0, ζ, 0)": {"ζ = 0": [0, 0, 0, 68, 81, 84, 101, 123, 126, 137, 141, 143, 160, 171, 188, 196, 207, 222, 224, 235, 244, 248, 273, 276, 286, 290, 308, 344, 366, 381, 406, 407, 419, 424, 430, 459, 463, 474, 491, 534, 561, 612, 622, 745, 768, 781, 797, 801, 816, 822, 856], "ζ = 1/4*": [30, 47, 61, 65, 82, 96, 98, 110, 120, 130, 140, 147, 167, 176, 182, 192, 213, 222, 226, 229, 233, 251, 260, 273, 286, 301, 308, 346, 364, 385, 398, 408, 418, 425, 440, 448, 463, 474, 492, 537, 556, 612, 623, 741, 770, 781, 796, 801, 815, 822, 855], "ζ = 1/2": [34, 68, 80, 80, 84, 87, 103, 108, 113, 133, 145, 149, 161, 178, 187, 194, 196, 213, 219, 236, 240, 248, 251, 274, 284, 301, 315, 346, 360, 391, 400, 402, 420, 426, 439, 446, 460, 473, 495, 543, 549, 611, 623, 737, 772, 782, 795, 802, 813, 822, 853]}, "(0, 0, ζ)": {"ζ = 0": [0, 0, 0, 69, 81, 84, 111, 125, 126, 137, 143, 144, 160, 175, 188, 198, 207, 214, 224, 233, 248, 250, 264, 276, 286, 290, 316, 347, 366, 381, 402, 407, 422, 424, 428, 459, 474, 474, 484, 534, 536, 622, 632, 764, 768, 781, 799, 801, 818, 822, 829], "ζ = 1/4*": [31, 41, 65, 74, 80, 84, 106, 113, 130, 133, 146, 152, 164, 171, 194, 196, 205, 214, 223, 229, 240, 252, 268, 279, 283, 289, 314, 353, 367, 380, 391, 413, 418, 423, 438, 458, 471, 473, 481, 533, 538, 601, 653, 762, 767, 780, 800, 801, 816, 822, 827], "ζ = 1/2": [48, 68, 70, 77, 81, 89, 97, 121, 129, 138, 139, 160, 165, 166, 190, 197, 213, 215, 218, 220, 242, 247, 272, 279, 282, 288, 313, 361, 365, 380, 382, 417, 418, 424, 442, 456, 470, 471, 478, 532, 540, 591, 663, 760, 767, 780, 800, 803, 812, 823, 824]}}, "density_of_states": {"bin_width_cm-1": 50, "percent_of_modes": [1, 10, 11, 10, 11, 7, 5, 6, 8, 7, 4, 1, 2, 0, 2, 6, 7, 0]}, "mean_frequency_cm-1": 362, "mean_frequency_by_element_cm-1": {"Cu": 192, "As": 322, "O": 455}, "debye_temperature_of_the_mean_frequency_K": 695, "widest_gap_cm-1": 69, "branch_groups": [{"branches": 27, "range_cm-1": [0, 327], "kinetic_energy_percent": {"Cu": 50, "O": 36, "As": 14}}, {"branches": 12, "range_cm-1": [335, 513], "kinetic_energy_percent": {"O": 83}}, {"branches": 2, "range_cm-1": [528, 561], "kinetic_energy_percent": {"O": 81, "Cu": 17}}, {"branches": 2, "range_cm-1": [588, 663], "kinetic_energy_percent": {"O": 88, "Cu": 10}}, {"branches": 8, "range_cm-1": [732, 869], "kinetic_energy_percent": {"O": 87, "As": 13}}], "zero_point_energy_meV_per_atom": 67.4, "vibrational_free_energy_meV_per_atom": {"50 K": 67, "100 K": 65, "200 K": 55, "298 K": 37, "600 K": -54, "1000 K": -230}, "vibrational_entropy_J_per_K_mol_atoms": {"50 K": 1.8, "100 K": 5.9, "200 K": 14.2, "298 K": 21.0, "600 K": 35.8, "1000 K": 47.9}, "isochoric_heat_capacity_J_per_K_mol_atoms": {"50 K": 3.6, "100 K": 8.6, "200 K": 15.3, "298 K": 18.9, "600 K": 22.9, "1000 K": 24.2}, "isochoric_specific_heat_at_298_K_J_per_g_K": 0.512, "mean_on_site_force_constant_N_per_m": {"Cu": 197, "As": 721, "O": 245}, "rms_displacement_along_one_axis_at_298_K_Å": {"Cu": 0.099, "As": 0.075, "O": 0.098}, "rms_displacement_along_one_axis_at_0_K_Å": {"Cu": 0.045, "As": 0.036, "O": 0.059}, "rms_displacement_by_axis_at_298_K_Å": {"Cu": {"a": 0.097, "b": 0.089, "c": 0.105}, "As": {"a": 0.072, "b": 0.071, "c": 0.076}, "O": {"a": 0.092, "b": 0.093, "c": 0.103}}}, "structure": {"cell": {"a": 5.133, "b": 6.236, "c": 6.3, "alpha": 100.51, "beta": 96.12, "gamma": 95.13}, "sites": [["Cu", "1a", 0, 0, 0], ["Cu", "2i", 0.1396, 0.6632, 0.2206], ["Cu", "2i", 0.2586, 0.1238, 0.5563], ["As", "2i", 0.4088, 0.6636, 0.7716], ["O", "2i", 0.0174, 0.9424, 0.2849], ["O", "2i", 0.1962, 0.436, 0.6655], ["O", "2i", 0.2838, 0.3902, 0.1508], ["O", "2i", 0.2924, 0.8079, 0.9912], ["O", "2i", 0.4215, 0.8164, 0.5723]], "relaxed_in": "r²SCAN", "starting_structure": "a calculated one from the Materials Project"}, "ground_state": {"method": "r²SCAN", "program": "dft", "energy_above_hull_meV_per_atom": 15, "magnetic_order": "antiferromagnetic"}, "notes_on_the_results": {"notes": ["The zone's boundary is listed only where a wave doubles the cell. The softest mode there has 69% of its kinetic energy on Cu, 19% on O and 13% on As. Cu moves furthest.", "The forces are those of its calculated antiferromagnetic order at 0 K.", "The remaining notes are on the crystal's structure and ground state.", "Without a U, the gap in r²SCAN of a compound with moments on an open d shell can be several times too narrow."]}, "run_times": {"this_property": ["r²SCAN single point, 244 runs (spin-polarised): from 53 s (34 atoms, 144 k-points) to 6.4 min (68 atoms, 72 k-points) on 16 vCPUs, summing to 10 h.", "PBEsol+U single point, 3 runs (34 atoms, spin-polarised): from 11 s (24 k-points) to 31 s (96 k-points) on 16 vCPUs (AMD EPYC), summing to 58 s.", "PBEsol+U search for the lowest filling of the orbitals (34 atoms, 8 k-points, spin-polarised, light settings): 31 s on 4 vCPUs (AMD EPYC).", "PBEsol+U relaxation (34 atoms, 24 k-points, spin-polarised, 8 steps): 33 s on 16 vCPUs (AMD EPYC).", "PBEsol+U single point with band energies, 2 runs (34 atoms, 96 k-points, spin-polarised): 85 s (bands at 22 k-points) and 87 s (bands at 112 k-points) on 16 vCPUs.", "PBEsol+U DFPT permittivity and Born charges with their ground state (34 atoms, 60 k-points, 96-point k-mesh for the field's response in a reduced basis, spin-polarised): 14 min on 32 vCPUs (AMD EPYC).", "phonopy, phonon spectrum and thermal properties from given force constants (17 atoms): 9 s on 4 vCPUs (AMD EPYC).", "phonopy, phonon density of states from given force constants (17 atoms): 5 s on 4 vCPUs (AMD EPYC).", "phonopy, phonon dispersion from given force constants (17 atoms): 2 s on 4 vCPUs (AMD EPYC).", "Together these used 176 vCPU-hours."]}}